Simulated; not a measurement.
{"title": "On YF₃(010), HCl hands one Cl to one Y atom, and leaves with one of the surface's halogen atoms", "sort": "barrier of a ligand exchange", "process": "A model of a step in thermal atomic layer etching. Materials and reagents are varied systematically, so this pair needn't be a known or workable etch.", "equation": "F* + HCl → Cl* + HF", "notation": "A star marks what is bound to the surface. Each gas is the one written molecule, though some would condense or form dimers, as those of Al and Ga do strongly.", "surface": "YF₃(010). The reacting atom is one of the top Y atoms, chosen for its low coordination. It starts with 8 F as neighbours, of which no F is terminal. Only paths that hand the ligand to that atom were searched.", "series": [{"series": "On fluorides and fluorinated surfaces, HCl hands one Cl to a metal atom, and leaves with one of the surface's halogen atoms", "what_changes": "the surface", "here": "YF₃(010)"}, {"series": "On YF₃(010), a reagent hands one Cl to one Y atom, and leaves with one of the surface's halogen atoms", "what_changes": "the reagent", "here": "HCl"}, {"series": "On YF₃(010), HL hands one L to one Y atom, and leaves with one of the surface's halogen atoms", "what_changes": "the ligand L", "here": "Cl"}], "method": {"slab": "The slab was cut from the crystal, at r²SCAN+rVV10's lattice, as a stoichiometric and nonpolar one whose ending the learned potential PET-MAD chose. Both its sides were relaxed in r²SCAN+rVV10 before its lowest atoms were held. For this record DFT relaxed all but the 36 held atoms of the slab's 144 (Y₃₆F₁₀₈), in a periodic cell of 13.02 by 13.46 Å at 71° (1.66 nm²) that is 25 Å high.", "dft": "Plane-wave PAW DFT, with a cutoff of 570 eV (around which the plane waves fade out), the Γ point alone, Gaussian smearing of 0.02 eV and a dipole correction. Each gas is one molecule in a box, at the same cutoff. Structures were converged on r²SCAN+rVV10's own forces, to 0.03 eV/Å unless a doubt says otherwise, by our optimiser, in which a learned potential only chooses the next point. Each energy is then a single point with a search for lower electronic states, magnetic ones included. The values in HSE06-D3(BJ), rev-vdW-DF2, RPBE and ωB97M-V are such single points on r²SCAN+rVV10's structures, and not those methods' own minima or saddles. RPBE has no dispersion term, so can put a state that dispersion binds, as it does a large adsorbed molecule, far too high.", "search": "Paths were searched with the potential PET-MAD (PET-MAD-S 1.6, learned from r²SCAN without spin), with D3(BJ) added. From 16 choices of reacting atoms it relaxed 200 poses with the bonds half made, tried to climb from 28 of them to saddles, and drove the bonds from 20 other starts, and found 33 paths, repeats included. The choices were of these sorts: H goes to a bridging F of the same Y atom; H goes to a bridging F that isn't bonded to that Y atom. 4 of the lowest paths were then tried in the DFT run that gave the path that was first chosen. Each saddle has a negative curvature in DFT, and was followed down on both sides. A lower path, or another reaction altogether, may exist. Any barrier between the gas and the path's start wasn't searched for in DFT. Where a path's products lie above its saddle, it was ranked mostly by their energy in the potential. The potential also searched for deeper bound states, from about 30 starts in which the ligand had already passed. DFT relaxed the adsorbed complex from a given start, which was a minimum of the path that was first chosen.", "zero_point_terms": "They are harmonic, from the vibrations of 5 atoms at and around the reacting bonds, with all the others held.", "warnings": "The optimiser's points go through the program's interface for dynamics, which can warn of a trajectory's energy whenever the search jumps to an unrelated structure. A real change of electronic state at a given structure shows against its single point, and is then listed as a doubt."}, "known_errors": ["This sort missed our check against the temperatures at which chlorosilanes begin to exchange Cl for F on fluoride powders, which tests only an order. Over 14 cases, the path's highest point over the free reagent in r²SCAN+rVV10 put 16 of 22 like pairs (73%) in the measured order, where the mark was 75% and chance gives 50%. No other reagent or sort of surface was tested. Si(CH₃)₄, which doesn't react, lay above SiCl₄ on 5 of the 5 fluorides that have both values, where the mark was 5 of 6. No single step's measured barrier was found.", "A search with twice the effort and another seed led DFT to a highest saddle or a product over 0.1 eV lower in 8 of 28 repeated cases (by up to 1.19 eV), and to another sort of outcome in 3. On bare oxides alone, it found a lower one in 4 of 7. A finer k-mesh changed 14 cases' energies by 0.003 eV on average (0.4% of their mean size), and by at most 0.01.", "Molecules and crystals passed our check of the changes between like cases, against measured or tabulated enthalpies, which include the vibrations that these energies lack. r²SCAN+rVV10's mean errors, with their shares of the enthalpies' mean size, were 0.17 eV (5%) for 19 sublimations of halides, 0.10 eV (9%) for 13 gaseous dimers and adducts, 0.31 eV (33%) for 9 gas reactions that each exchange two to four F for Cl (half of it from InF₃ alone) and 0.33 eV (35%) for 4 reactions that form gaseous acetylacetonates. In the first two groups its values mostly lie above the enthalpies. On r²SCAN+rVV10's structures the four shares were 4, 8, 50 and 52% in HSE06-D3(BJ); 11, 10, 39 and 46% in rev-vdW-DF2; 43, 42, 41 and 53% in RPBE; 4, 5, 35 and 24% in ωB97M-V.", "Energies are electronic ones, extrapolated to no smearing, with no zero-point, thermal or entropy terms and no spin–orbit coupling. They hold for this slab and coverage, and the slab's size wasn't varied for this case."], "doubts": ["Some of these results are doubtful; see the notes after them."], "reacting_bonds": {"site_and_mechanism": "H goes to a bridging F of the same Y atom", "bonds_to_form": ["Cl146–Y27", "H145–F124"], "bonds_to_break": ["H145–Cl146"], "bonds_free_to_break_or_stay": ["F124–Y27"]}, "outcome": "One saddle was found on the path. This path's largest rise is from the adsorbed complex to the products apart. Off this path, a larger rise is the leaving molecule's desorption (with any later settling of the surface), after the exchange, from the most strongly bound state that a separate search found. ", "values": [{"quantity": "barrier", "definition": "The energy of the saddle less that of the adsorbed complex. The path itself starts 0.14 eV above the latter, and no barrier between those two was calculated.", "eV": {"r²SCAN+rVV10": 0.4, "HSE06-D3(BJ)": 0.34, "rev-vdW-DF2": 0.38, "RPBE": 0.31, "ωB97M-V": 0.47}, "agreement": "The slab's 4 methods with dispersion span 0.13 eV, or 32% of r²SCAN+rVV10's value.", "zero_point_term_to_add_eV": {"r²SCAN+rVV10": -0.04}}, {"quantity": "saddle's energy from the gas", "definition": "The energy of the saddle less that of the reactants apart. It's negative where the saddle lies below the gas's level.", "eV": {"r²SCAN+rVV10": -0.12, "HSE06-D3(BJ)": -0.12, "rev-vdW-DF2": -0.03, "RPBE": 0.36, "ωB97M-V": 0.03}, "agreement": "The slab's 4 methods with dispersion lie on both sides of zero, and span 0.15 eV, or 125% of r²SCAN+rVV10's value. RPBE, without dispersion, has the opposite sign to r²SCAN+rVV10.", "zero_point_term_to_add_eV": {"r²SCAN+rVV10": 0.02}}, {"quantity": "reverse barrier", "definition": "The energy of the saddle less that of the path's end.", "eV": {"r²SCAN+rVV10": 0.34, "HSE06-D3(BJ)": 0.32, "rev-vdW-DF2": 0.26, "RPBE": 0.15, "ωB97M-V": 0.45}, "agreement": "The slab's 4 methods with dispersion span 0.19 eV, or 56% of r²SCAN+rVV10's value.", "zero_point_term_to_add_eV": {"r²SCAN+rVV10": -0.09}}, {"quantity": "largest rise", "definition": "Each method's own largest rise from one state to a later one, between the reactants and the products, among the path's states that it calculated. In r²SCAN+rVV10 it's from the adsorbed complex to the products apart.", "eV": {"r²SCAN+rVV10": 0.64, "HSE06-D3(BJ)": 0.47, "rev-vdW-DF2": 0.57, "RPBE": 0.36, "ωB97M-V": 0.52}, "agreement": "The slab's 4 methods with dispersion span 0.17 eV, or 27% of r²SCAN+rVV10's value.", "zero_point_term_to_add_eV": {"r²SCAN+rVV10": -0.01}}, {"quantity": "adsorption energy", "definition": "The energy of the adsorbed complex less that of the reactants apart. It's negative where the gas binds, before it reacts. Only places near the reacting sites were searched.", "eV": {"r²SCAN+rVV10": -0.52, "HSE06-D3(BJ)": -0.47, "rev-vdW-DF2": -0.41, "RPBE": 0.05, "ωB97M-V": -0.44}, "agreement": "The slab's 4 methods with dispersion agree on the sign, and span 0.11 eV, or 21% of r²SCAN+rVV10's value. RPBE, without dispersion, has the opposite sign to r²SCAN+rVV10.", "zero_point_term_to_add_eV": {"r²SCAN+rVV10": 0.06}}, {"quantity": "reaction energy", "definition": "The energy of the products apart less that of the reactants apart. It's negative where the step releases energy. The surface after was relaxed from this path's end, and may not be in its lowest form.", "eV": {"r²SCAN+rVV10": 0.12, "HSE06-D3(BJ)": 0.0, "rev-vdW-DF2": 0.16, "RPBE": 0.31, "ωB97M-V": 0.08}, "agreement": "The slab's 4 methods with dispersion span 0.16 eV, or 133% of r²SCAN+rVV10's value. RPBE, without dispersion, has the same sign as r²SCAN+rVV10.", "zero_point_term_to_add_eV": {"r²SCAN+rVV10": 0.05}}, {"quantity": "reaction energy before anything leaves", "definition": "The energy of the path's end less that of the reactants apart.", "eV": {"r²SCAN+rVV10": -0.47, "HSE06-D3(BJ)": -0.44, "rev-vdW-DF2": -0.29, "RPBE": 0.21, "ωB97M-V": -0.42}, "agreement": "The slab's 4 methods with dispersion agree on the sign, and span 0.18 eV, or 38% of r²SCAN+rVV10's value. RPBE, without dispersion, has the opposite sign to r²SCAN+rVV10.", "zero_point_term_to_add_eV": {"r²SCAN+rVV10": 0.12}}, {"quantity": "desorption energy of what leaves", "definition": "The energy of the products apart less that of the path's end. It includes the surface's relaxation afterwards, and no barrier to it was searched for.", "eV": {"r²SCAN+rVV10": 0.58, "HSE06-D3(BJ)": 0.44, "rev-vdW-DF2": 0.46, "RPBE": 0.1, "ωB97M-V": 0.5}, "agreement": "The slab's 4 methods with dispersion agree on the sign, and span 0.14 eV, or 24% of r²SCAN+rVV10's value. RPBE, without dispersion, has the same sign as r²SCAN+rVV10.", "zero_point_term_to_add_eV": {"r²SCAN+rVV10": -0.07}}, {"quantity": "energy of the deepest bound state that a separate search found", "definition": "From the reactants apart. The potential proposed it, and DFT relaxed it. The way into it wasn't calculated. In it the exchange is done, and the molecule that is to leave is still adsorbed. It has the bonds Y25–F128 2.33, Y27–Cl146 2.75, Y28–Cl146 2.71 and F128–H145 0.98 Å.", "eV": {"r²SCAN+rVV10": -0.85, "HSE06-D3(BJ)": -0.81, "rev-vdW-DF2": -0.64, "RPBE": -0.08, "ωB97M-V": -0.78}, "agreement": "The slab's 4 methods with dispersion agree on the sign, and span 0.21 eV, or 25% of r²SCAN+rVV10's value. RPBE, without dispersion, has the same sign as r²SCAN+rVV10."}, {"quantity": "rise from that state", "definition": "The energy of the leaving gas and the surface after the step, less that state's. It is the leaving molecule's desorption (with any later settling of the surface), after the exchange, from the most strongly bound state that a separate search found. It matters only if the molecule reaches that state. The other values count from the path's own states.", "eV": {"r²SCAN+rVV10": 0.96, "HSE06-D3(BJ)": 0.81, "rev-vdW-DF2": 0.81, "RPBE": 0.38, "ωB97M-V": 0.86}, "agreement": "The slab's 4 methods with dispersion span 0.15 eV, or 16% of r²SCAN+rVV10's value."}], "rate_constants": {"about": "log₁₀ of rates in s⁻¹ over one saddle at one site, by harmonic transition-state theory. Each takes its method's energies, and r²SCAN+rVV10's quantum vibrations of the atoms that the zero-point terms cover, with those under 50 cm⁻¹ raised to that. The spread is that of the methods with dispersion. It isn't the whole error, since tunnelling, other paths, anharmonic motion and the other atoms' entropy are left out. None is given where a barrier is too low for the theory, or from a molecule that the method binds by under 3kT. They haven't been checked against measurements, and aren't rates of growth or etching.", "tables": [{"of": "From the gas over the saddle. It's for a free site and an ideal gas at 1 Torr, and holds while adsorbed molecules mostly desorb again. None is given where they would mostly fill the site. The products lie above this saddle, so the whole step can be far slower.", "rates": [{"celsius": 150, "log10_per_second": {"r²SCAN+rVV10": 3.7, "HSE06-D3(BJ)": 3.7, "rev-vdW-DF2": 2.6, "RPBE": -2.0, "ωB97M-V": 1.8}, "spread_in_decades": 1.9}, {"celsius": 250, "log10_per_second": {"r²SCAN+rVV10": 3.4, "HSE06-D3(BJ)": 3.4, "rev-vdW-DF2": 2.5, "RPBE": -1.2, "ωB97M-V": 1.9}, "spread_in_decades": 1.5}, {"celsius": 350, "log10_per_second": {"r²SCAN+rVV10": 3.3, "HSE06-D3(BJ)": 3.3, "rev-vdW-DF2": 2.5, "RPBE": -0.6, "ωB97M-V": 2.0}, "spread_in_decades": 1.3}]}, {"of": "From the adsorbed complex over the saddle. The molecule can desorb instead, so this doesn't rank gases by how readily they react. The products lie above this saddle, so the whole step can be far slower.", "rates": [{"celsius": 150, "log10_per_second": {"r²SCAN+rVV10": 8.2, "HSE06-D3(BJ)": 8.9, "rev-vdW-DF2": 8.4, "RPBE": null, "ωB97M-V": 7.4}, "spread_in_decades": 1.5}, {"celsius": 250, "log10_per_second": {"r²SCAN+rVV10": 9.1, "HSE06-D3(BJ)": 9.6, "rev-vdW-DF2": 9.2, "RPBE": null, "ωB97M-V": 8.3}, "spread_in_decades": 1.3}, {"celsius": 350, "log10_per_second": {"r²SCAN+rVV10": 9.6, "HSE06-D3(BJ)": 10.0, "rev-vdW-DF2": 9.8, "RPBE": null, "ωB97M-V": 9.0}, "spread_in_decades": 1.0}]}, {"of": "Backwards from the path's end over the saddle. The molecule can desorb instead, so this doesn't rank gases by how readily they react.", "rates": [{"celsius": 150, "log10_per_second": {"r²SCAN+rVV10": 9.4, "HSE06-D3(BJ)": 9.6, "rev-vdW-DF2": 10.3, "RPBE": null, "ωB97M-V": 8.0}, "spread_in_decades": 2.3}, {"celsius": 250, "log10_per_second": {"r²SCAN+rVV10": 9.9, "HSE06-D3(BJ)": 10.1, "rev-vdW-DF2": 10.7, "RPBE": null, "ωB97M-V": 8.8}, "spread_in_decades": 1.9}, {"celsius": 350, "log10_per_second": {"r²SCAN+rVV10": 10.3, "HSE06-D3(BJ)": 10.5, "rev-vdW-DF2": 10.9, "RPBE": null, "ωB97M-V": 9.4}, "spread_in_decades": 1.5}]}]}, "notes": ["The potential also found a route to the products apart with no saddle, whose top it puts at +0.1 eV, so the gas may be able to leave without crossing this one."], "states": {"about": "All of these are r²SCAN+rVV10's, unless a key names another method. An atom's number is its place in the cell, and a bonded neighbour is any atom within about 1.3 times the sum of the covalent radii, which at a saddle can be a mere contact. Energies count from the surface before the step, with any arriving gas far away. An imaginary wavenumber is from DFT's curvature along a direction that the optimiser's model gave, so its size is a lower limit. Stiff vibrations are the harmonic ones above 1300 cm⁻¹, of the atoms around the reacting bonds alone. A slab's gap and edges are those of the whole thin slab at its k-points, surface states and underside included, so they aren't the material's own. Where a molecule has no bound empty level, its LUMO is a state of its box. The dipole is the whole cell's, and is positive where its positive end is on top.", "in_order": [{"state": "the surface before the step", "is": "a minimum", "lengths_Å": {"F124–Y27": 2.22}, "bonded_neighbours_Å": {"Y27": "8 F at 2.22 to 2.46", "F124": "Y27 2.22, Y11 2.22"}, "bader_charges_e": {"Y27": 2.43, "F124": -0.8}, "gap_eV": {"r²SCAN+rVV10": 7.86, "HSE06-D3(BJ)": 9.2}, "band_edges_from_the_vacuum_eV": {"r²SCAN+rVV10": {"highest_filled": -9.49, "lowest_empty": -1.63}, "HSE06-D3(BJ)": {"highest_filled": -10.59, "lowest_empty": -1.39}}, "dipole_e_Å": 0.0}, {"state": "the arriving gas", "is": "a molecule of HCl", "lengths_Å": {"H145–Cl146": 1.28}, "stiff_vibrations_per_cm": [2969], "bonded_neighbours_Å": {"H145": "Cl146 1.28", "Cl146": "H145 1.28"}, "bader_charges_e": {"H145": 0.29, "Cl146": -0.29}, "homo_lumo_gap_eV": {"r²SCAN+rVV10": 7.77, "HSE06-D3(BJ)": 8.29}}, {"state": "the adsorbed complex", "is": "a minimum off the path, the lowest that was found with the gas whole, which may lie at another site", "energy_eV": -0.52, "lengths_Å": {"H145–Cl146": 1.33, "Cl146–Y31": 2.97, "H145–F128": 1.53}, "stiff_vibrations_per_cm": [2311], "bonded_neighbours_Å": {"Y31": "8 F at 2.24 to 2.45, Cl146 2.97", "F128": "Y27 2.28, Y28 2.29", "H145": "Cl146 1.33", "Cl146": "H145 1.33, Y31 2.97"}, "bader_charges_e": {"Y31": 2.41, "F128": -0.8, "H145": 0.44, "Cl146": -0.44, "sum over the atoms from the gas": 0.0}, "gap_eV": {"r²SCAN+rVV10": 6.83, "HSE06-D3(BJ)": 7.79}, "dipole_e_Å": -0.05, "other_bonds_since_the_reactants": "Y31–Cl146 formed"}, {"state": "the path's start", "is": "a minimum", "energy_eV": -0.38, "lengths_Å": {"Cl146–Y27": 3.06, "H145–F124": 2.36, "H145–Cl146": 1.29, "F124–Y27": 2.26}}, {"state": "the saddle", "is": "a saddle", "energy_eV": -0.12, "lengths_Å": {"Cl146–Y27": 2.74, "H145–F124": 1.15, "H145–Cl146": 1.52, "F124–Y27": 3.18}, "angles_deg": {"H145–Cl146–Y27": 77, "F124–Y27–Cl146": 53, "Cl146–H145–F124": 167, "Y27–F124–H145": 62}, "imaginary_wavenumber_per_cm": 71, "bonded_neighbours_Å": {"Y27": "F128 2.25, F102 2.25, F95 2.28, F61 2.30, F57 2.31, F101 2.32, F67 2.45, Cl146 2.74", "F124": "H145 1.15, Y11 2.19", "H145": "F124 1.15, Cl146 1.52", "Cl146": "H145 1.52, Y27 2.74"}, "bader_charges_e": {"Y27": 2.4, "F124": -0.77, "H145": 0.59, "Cl146": -0.61}, "gap_eV": {"r²SCAN+rVV10": 6.21, "HSE06-D3(BJ)": 7.13}, "dipole_e_Å": -0.24}, {"state": "the path's end", "is": "a minimum", "energy_eV": -0.47, "lengths_Å": {"Cl146–Y27": 2.75, "H145–F124": 0.96, "H145–Cl146": 2.01, "F124–Y27": 4.43}, "stiff_vibrations_per_cm": [3394], "bonded_neighbours_Å": {"Y27": "F128 2.22, F102 2.24, F61 2.27, F57 2.28, F101 2.29, F95 2.32, F67 2.45, Cl146 2.75", "F124": "H145 0.96, Y11 2.41", "H145": "F124 0.96", "Cl146": "Y27 2.75, Y11 2.95"}, "bader_charges_e": {"Y27": 2.4, "F124": -0.75, "H145": 0.72, "Cl146": -0.74}, "gap_eV": {"r²SCAN+rVV10": 7.04, "HSE06-D3(BJ)": 7.94}, "dipole_e_Å": -0.05, "other_bonds_since_the_reactants": "Y11–Cl146 formed"}, {"state": "the surface after the step", "is": "a minimum", "lengths_Å": {"Cl146–Y27": 2.73}, "bonded_neighbours_Å": {"Y27": "F128 2.22, F102 2.24, F57 2.28, F61 2.28, F101 2.30, F95 2.33, F67 2.48, Cl146 2.73", "Cl146": "Y27 2.73, Y11 2.75"}, "bader_charges_e": {"Y27": 2.4, "Cl146": -0.75}, "gap_eV": {"r²SCAN+rVV10": 6.53, "HSE06-D3(BJ)": 7.44}, "band_edges_from_the_vacuum_eV": {"r²SCAN+rVV10": {"highest_filled": -8.32, "lowest_empty": -1.8}, "HSE06-D3(BJ)": {"highest_filled": -8.98, "lowest_empty": -1.54}}, "dipole_e_Å": -0.15, "other_bonds_since_the_reactants": "Y11–Cl146 formed"}, {"state": "the leaving gas", "is": "a molecule of HF", "lengths_Å": {"H145–F124": 0.92}, "stiff_vibrations_per_cm": [4093], "bonded_neighbours_Å": {"F124": "H145 0.92", "H145": "F124 0.92"}, "bader_charges_e": {"F124": -0.72, "H145": 0.72}, "homo_lumo_gap_eV": {"r²SCAN+rVV10": 9.74, "HSE06-D3(BJ)": 10.74}}]}, "structures": {"about": "Positions in Å of the reacting groups and the atoms that hold them, with the vacuum along +z. The minima and saddles are r²SCAN+rVV10's. The slab is periodic in its plane, so two bonded atoms may be printed a cell apart.", "the path's start": "Y11 9.02 8.76 14.10; Y27 10.51 5.56 14.17; F124 10.20 7.43 15.41; H145 10.73 6.19 17.34; Cl146 11.65 5.36 17.00", "the saddle": "Y11 8.97 8.82 14.10; Y27 10.54 5.43 14.16; F124 9.91 8.00 15.91; H145 10.44 7.12 16.42; Cl146 11.20 5.85 16.79", "the path's end": "Y11 8.99 8.81 14.15; Y27 10.55 5.47 14.09; F124 8.15 8.41 16.38; H145 8.94 7.98 16.69; Cl146 10.76 7.40 16.05", "the deeper bound state": "Y11 9.04 8.77 14.10; Y25 13.37 2.40 14.22; Y27 10.52 5.61 14.10; Y28 8.97 2.34 14.07; F57 12.57 6.53 14.12; F61 10.32 7.45 12.78; F67 8.26 6.55 14.09; F95 11.19 3.35 14.15; F101 11.34 5.32 11.97; F102 9.17 4.25 12.88; F124 10.28 7.42 15.35; F128 12.26 1.98 16.23; H145 11.38 1.57 16.03; Cl146 9.04 4.26 15.98"}, "notes_on_the_results": {"doubts": ["In the adsorbed complex, from which the barrier counts, the gas is bonded to Y31 and not to the reacting site. That atom is equivalent to the reacting one, and in r²SCAN+rVV10 0.14 eV of that value (35%) is the gas's move from there to the path's start."]}, "run_times": ["search for a molecule's low forms with the learned potential OrbMol-v2, 2 runs (2 atoms): 9 to 16 s each on 8 vCPUs (AMD EPYC).", "search for the step's paths with the learned potential PET-MAD and D3(BJ) (146 atoms): 3,298 s on 16 vCPUs (AMD EPYC).", "r²SCAN+rVV10 relaxation, with the learned potential PET-MAD choosing the steps, 15 runs (144 to 146 atoms): 48 to 283 s each on 16 vCPUs (AMD EPYC, AMD EPYC 9755, Intel Xeon, Intel Xeon 6975P-C).", "r²SCAN+rVV10 single point, with a search for lower electronic states, 21 runs (144 to 146 atoms): 110 to 627 s each on 16 vCPUs (AMD EPYC, AMD EPYC 9755, Intel Xeon, Intel Xeon 6975P-C, Intel Xeon Platinum 8375C).", "r²SCAN+rVV10 relaxation of a molecule in the DFT code, with the learned potential PET-MAD choosing the steps, 3 runs (2 atoms): 9 to 48 s each on 8 vCPUs (AMD EPYC, Intel Xeon).", "r²SCAN+rVV10 single point of a molecule in the DFT code, with a search for lower electronic states, 5 runs (2 atoms): 14 to 50 s each on 8 vCPUs (AMD EPYC, Intel Xeon).", "r²SCAN+rVV10 search for saddles and their ends in the DFT code, with the learned potential PET-MAD choosing the steps, 2 runs (146 atoms): 726 to 2,123 s each on 16 vCPUs (AMD EPYC 9755, Intel Xeon).", "rev-vdW-DF2 single point of a molecule in the DFT code, with a search for lower electronic states, 4 runs (2 atoms): 14 to 21 s each on 8 vCPUs (AMD EPYC).", "RPBE single point of a molecule in the DFT code, with a search for lower electronic states, 4 runs (2 atoms): 8 to 9 s each on 8 vCPUs (AMD EPYC).", "HSE06-D3(BJ) single point of a molecule in the DFT code, with a search for lower electronic states, 4 runs (2 atoms): 13 to 19 s each on 8 vCPUs (AMD EPYC).", "ωB97M-V single point of a molecule in the DFT code, with a search for lower electronic states, 4 runs (2 atoms): 36 to 66 s each on 8 vCPUs (AMD EPYC).", "rev-vdW-DF2 single point, with a search for lower electronic states, 4 runs (144 to 146 atoms): 56 to 113 s each on 16 vCPUs (AMD EPYC, Intel Xeon).", "RPBE single point, with a search for lower electronic states, 4 runs (144 to 146 atoms): 44 to 85 s each on 16 vCPUs (AMD EPYC, Intel Xeon).", "HSE06-D3(BJ) single point, with a search for lower electronic states (144 atoms): 975 s on 16 vCPUs (Intel Xeon).", "ωB97M-V single point, with a search for lower electronic states (144 atoms): 1,788 s on 16 vCPUs (Intel Xeon).", "rev-vdW-DF2 single points on 4 structures in the DFT code, with a search for lower electronic states, 2 runs (146 atoms): 352 to 531 s each on 16 vCPUs (AMD EPYC, AMD EPYC 9755).", "RPBE single points on 4 structures in the DFT code, with a search for lower electronic states, 2 runs (146 atoms): 214 to 360 s each on 16 vCPUs (AMD EPYC, AMD EPYC 9755).", "HSE06-D3(BJ) single points on 4 structures in the DFT code, with a search for lower electronic states (146 atoms): 2,946 s on 16 vCPUs (AMD EPYC).", "ωB97M-V single points on 4 structures in the DFT code, with a search for lower electronic states (146 atoms): 27,903 s on 16 vCPUs (Intel Xeon).", "r²SCAN+rVV10 force constants by finite differences in the DFT code, 10 runs (144 to 146 atoms): 291 to 889 s each on 16 vCPUs (AMD EPYC, AMD EPYC 9755, Intel Xeon).", "r²SCAN+rVV10 force constants by finite differences in the DFT code, 2 runs (2 atoms): 25 to 41 s each on 8 vCPUs (AMD EPYC).", "search for bound states with the learned potential PET-MAD and D3(BJ), 2 runs (146 atoms): 252 to 326 s each on 16 vCPUs (AMD EPYC).", "HSE06-D3(BJ) single point, with a search for lower electronic states (146 atoms): 23 s on one H100.", "ωB97M-V single point, with a search for lower electronic states (146 atoms): 61 s on one H100.", "HSE06-D3(BJ) single points on 4 structures in the DFT code, with a search for lower electronic states (146 atoms): 80 s on one H100.", "ωB97M-V single points on 4 structures in the DFT code, with a search for lower electronic states (146 atoms): 238 s on one H100.", "HSE06-D3(BJ) single point, with a search for lower electronic states, 2 runs (144 atoms): 20 to 22 s each on one H200.", "ωB97M-V single point, with a search for lower electronic states, 2 runs (144 atoms): 54 to 69 s each on one H200.", "search for low forms with the learned potential PET-MAD and D3(BJ) (144 atoms): 2,013 s on 16 vCPUs (AMD EPYC).", "r²SCAN+rVV10 relaxation of a molecule in the DFT code, with the learned potential OrbMol-v2 choosing the steps, 2 runs (2 atoms): 12 to 13 s each on 16 vCPUs (AMD EPYC)."]}